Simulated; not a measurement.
{"formula": "Nd3PbN", "space_group": "Pm-3m", "property": "Bader charges", "method": {"name": "r²SCAN+rVV10, with Bader's analysis of the density", "program": "our DFT code", "known_error": "In our tests on ten compounds of lanthanides with 4f in the core, our DFT code's charge on the lanthanide was 0.03 to 0.08 e higher than VASP's, and no other element's differed by more."}, "notes": ["A Bader charge is not an oxidation state: in a salt it's usually smaller, and in an alloy it also counts how the atoms share the space.", "Our own script averages the atoms' charges, and gives any maximum of the density on a bond between two like atoms of a non-metal or metalloid to those atoms.", "Electrons between the atoms, as in an electride, count as an atom's unless the density has a maximum there.", "The values leave out spin–orbit coupling.", "The remaining notes are on the crystal's structure and ground state.", "Nd is calculated as trivalent, with its 4f electrons held in the core, so their moment and levels are left out. Its PAW file is pslibrary's, regenerated with an added f projector that was set by agreement with VASP.", "The ground state's values with spin–orbit coupling are our DFT code's without it, plus the changes that VASP finds in r²SCAN, since our DFT code can't add it with our PAW files that hold 4f electrons in the core."], "values": {"mean_charges_e": {"Nd": 1.28, "Pb": -1.92, "N": -1.91}, "mean_basin_volumes_Å3": {"Nd": 22.4, "Pb": 43.0, "N": 14.8}}, "structure": {"cell": {"a": 5}, "sites": [["Nd", "3c", 0, 0.5, 0.5], ["Pb", "1a", 0, 0, 0], ["N", "1b", 0.5, 0.5, 0.5]], "relaxed_in": "r²SCAN+rVV10", "starting_structure": "a calculated one from the Materials Project"}, "ground_state": {"method": "r²SCAN+rVV10", "program": "our DFT code", "energy_above_hull_meV_per_atom": 0, "magnetic_order_without_4f_moments": "none"}, "run_times": {"this_property": ["Our DFT code, r²SCAN+rVV10 single point with Bader charges (5 atoms, 686 k-points): 13 s on 4 vCPUs (AMD EPYC)."]}}